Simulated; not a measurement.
{"material": "amorphous Y₁O₁.₂₉N₀.₁₄ on 4H-SiC", "family": "amorphous insulators on GaN and silicon carbide", "design": {"channel": "4H-SiC", "host": "Y", "guest": "Y", "share": 0.1, "nitrogen": 0.1}, "what": "one cell of amorphous Y₁O₁.₂₉N₀.₁₄", "formula": "Y42N6O54", "method": "Quenched from the melt with the learned potential PET-MAD, which also gave the vibrations, and relaxed with its cell in r²SCAN (our DFT code). The gap with vibrations is from one snapshot, so its difference from the gap at rest is noisy. A gap is at Γ. It passes over one filled level for every 20 anions, and up to as many empty ones that are spread over fewer than ten atoms. The optical permittivity is from r²SCAN in VASP.", "check_against_measurements": {"summary": "Barriers for holes were compared with 18 photoemission values from three groups, mostly of simple oxides on GaN. A change of insulator within one group's values was 0.63 eV off, against 1.03 eV for predicting no change, but among the metal oxides alone it was hardly better than predicting no change. Barriers for electrons failed the same check (1.6 eV off, no better than no change), and oxynitrides, the interface's own dipole and the other properties are unchecked.", "properties": {"barrier for holes": {"bar": "missed, with an error in a change of 0.63 eV, where 0.5 was allowed and predicting no change gives 1.03", "least_change_taken_as_resolved": "0.65 eV"}}, "failed": {"barrier for electrons": "an error in a change of 1.63 eV, against a bar of 0.50 and 1.60 for predicting no change"}}, "known_limit": "Against 12 measured cases on GaN and SiC, ten of this method's conduction edges were within about 0.8 eV, as often high as low. MgO's was about 3 eV too low, and that of an oxide of Al and Ti 1.5 eV too high. So a change in the barrier for electrons between insulators was no better than predicting none.", "caveats": ["By our own rule, a cell is partly crystallised if its cations' strongest Bragg peak is over half a perfect crystal's. Glassy ones have 0.15 to 0.4 of it, and some lie between.", "The hybrid's gaps of these glasses can miss those of real films by about 2 eV either way. Silica's is 9.9 eV against a measured 8.9 (Afanas'ev and Stesmans, 2000), and MgO's barriers on GaN are 2.3 eV for holes and 0.1 for electrons, against a measured 1.2 and 2.8 (Supardan and colleagues, 2019)."], "quench_ps": 13.8, "partly_crystallised": false, "density_g_cm3": 4.949, "optical_permittivity_zz": 4.087, "gap_ev": {"r2scan": 2.826, "hse06": 3.627, "dielectric_dependent_pbe0": 4.313, "dielectric_dependent_pbe0_with_vibrations": 4.102}, "cations": {"Y": {"anions_around": 5.929, "median_bond_angstrom": 2.29}}, "largest_force_left_ev_angstrom": 0.022, "structure_from_learned_potential": {"lattice_angstrom": [[11.618, 0.0, 0.0], [0.0, 11.618, 0.0], [0.0, 0.0, 11.618]], "sites_fractional": [["Y", 0.1378, 0.5064, 0.7572], ["O", 0.4031, 0.8744, 0.9155], ["Y", 0.1022, 0.4845, 0.2175], ["Y", 0.6553, 0.3789, 0.5133], ["Y", 0.0911, 0.2424, 0.9925], ["O", 0.0232, 0.0973, 0.3467], ["O", 0.1765, 0.8565, 0.8657], ["Y", 0.1458, 0.6889, 0.52], ["O", 0.5601, 0.5176, 0.4113], ["O", 0.7757, 0.7755, 0.6013], ["O", 0.9597, 0.3175, 0.5905], ["Y", 0.3559, 0.2814, 0.8375], ["O", 0.9344, 0.8245, 0.8695], ["O", 0.0025, 0.2992, 0.8367], ["O", 0.4789, 0.4343, 0.1617], ["Y", 0.3445, 0.009, 0.7493], ["Y", 0.6117, 0.8022, 0.7033], ["Y", 0.6201, 0.1485, 0.3428], ["Y", 0.4299, 0.5694, 0.5825], ["Y", 0.615, 0.2877, 0.0177], ["O", 0.0222, 0.6106, 0.105], ["Y", 0.3613, 0.5149, 0.0179], ["O", 0.4813, 0.6633, 0.7528], ["O", 0.2546, 0.3917, 0.2456], ["Y", 0.0812, 0.7225, 0.9638], ["O", 0.9813, 0.0529, 0.6042], ["O", 0.037, 0.8498, 0.3527], ["O", 0.052, 0.6028, 0.3611], ["Y", 0.8482, 0.3575, 0.2313], ["Y", 0.3708, 0.2725, 0.1499], ["O", 0.2296, 0.137, 0.157], ["Y", 0.9445, 0.4724, 0.4742], ["Y", 0.8897, 0.4994, 0.9908], ["Y", 0.8304, 0.3035, 0.7633], ["O", 0.7513, 0.2273, 0.6169], ["Y", 0.6436, 0.552, 0.1605], ["O", 0.7906, 0.779, 0.3603], ["Y", 0.5366, 0.0207, 0.948], ["Y", 0.1624, 0.2241, 0.3268], ["O", 0.8489, 0.875, 0.1517], ["Y", 0.1388, 0.9788, 0.4889], ["O", 0.6209, 0.8861, 0.0533], ["N", 0.5375, 0.1508, 0.1419], ["Y", 0.4664, 0.7718, 0.0767], ["O", 0.0316, 0.8271, 0.5969], ["O", 0.9991, 0.3683, 0.0967], ["N", 0.7429, 0.4042, 0.0788], ["O", 0.4076, 0.1754, 0.6896], ["Y", 0.9151, 0.699, 0.241], ["Y", 0.2242, 0.9827, 0.0075], ["O", 0.5284, 0.6109, 0.003], ["O", 0.3372, 0.8926, 0.1414], ["N", 0.3114, 0.6916, 0.4085], ["Y", 0.0422, 0.9323, 0.7568], ["Y", 0.4044, 0.8468, 0.4706], ["Y", 0.687, 0.6539, 0.4486], ["O", 0.1934, 0.1692, 0.5115], ["O", 0.2364, 0.6103, 0.8999], ["O", 0.0189, 0.3556, 0.3369], ["Y", 0.8645, 0.6383, 0.7159], ["Y", 0.3644, 0.263, 0.5215], ["O", 0.5796, 0.7218, 0.2351], ["N", 0.2781, 0.8867, 0.6168], ["O", 0.5285, 0.9632, 0.3497], ["O", 0.044, 0.0692, 0.0321], ["O", 0.7946, 0.6478, 0.0766], ["O", 0.0236, 0.5679, 0.6152], ["O", 0.1095, 0.8496, 0.1101], ["Y", 0.5974, 0.5336, 0.8305], ["O", 0.3695, 0.113, 0.9307], ["Y", 0.2204, 0.7832, 0.2556], ["Y", 0.8785, 0.8839, 0.4884], ["O", 0.3411, 0.4382, 0.4795], ["Y", 0.3872, 0.0346, 0.2496], ["N", 0.756, 0.2797, 0.3723], ["Y", 0.5961, 0.1459, 0.6829], ["O", 0.6685, 0.198, 0.8584], ["O", 0.5455, 0.4397, 0.6645], ["O", 0.8148, 0.5373, 0.3014], ["Y", 0.9977, 0.9807, 0.1926], ["O", 0.2545, 0.617, 0.6592], ["O", 0.2705, 0.9415, 0.3623], ["Y", 0.3152, 0.7456, 0.7871], ["O", 0.3638, 0.2036, 0.3372], ["O", 0.994, 0.5882, 0.8545], ["O", 0.77, 0.0234, 0.3984], ["N", 0.5536, 0.9774, 0.7536], ["Y", 0.7806, 0.8018, 0.9792], ["O", 0.547, 0.2184, 0.501], ["O", 0.7132, 0.7016, 0.8273], ["Y", 0.882, 0.1748, 0.4732], ["O", 0.3104, 0.637, 0.1555], ["O", 0.2297, 0.347, 0.7149], ["Y", 0.6782, 0.8845, 0.2512], ["O", 0.4862, 0.3917, 0.9142], ["O", 0.5412, 0.734, 0.5391], ["O", 0.2592, 0.3459, 0.9933], ["Y", 0.3851, 0.5271, 0.3173], ["O", 0.1646, 0.0884, 0.8001], ["O", 0.7852, 0.4742, 0.8164], ["Y", 0.0978, 0.2167, 0.6742], ["O", 0.7819, 0.5288, 0.5597]]}, "structure_after_r2scan": {"lattice_angstrom": [[11.674, 0.433, -0.092], [0.433, 11.834, -0.133], [-0.092, -0.133, 11.39]], "sites_fractional": [["Y", 0.1457, 0.518, 0.7482], ["O", 0.3854, 0.8867, 0.9098], ["Y", 0.1051, 0.468, 0.2103], ["Y", 0.6565, 0.3796, 0.5169], ["Y", 0.0953, 0.2273, 0.9885], ["O", 0.0155, 0.0736, 0.3603], ["O", 0.1601, 0.852, 0.8676], ["Y", 0.1357, 0.6831, 0.5011], ["O", 0.5639, 0.5201, 0.4133], ["O", 0.7768, 0.7687, 0.6032], ["O", 0.9706, 0.3063, 0.5648], ["Y", 0.3583, 0.2935, 0.8353], ["O", 0.925, 0.8332, 0.8802], ["O", 0.9833, 0.2822, 0.8402], ["O", 0.5021, 0.4319, 0.1566], ["Y", 0.3564, 0.0208, 0.7593], ["Y", 0.608, 0.803, 0.704], ["Y", 0.6268, 0.1476, 0.3439], ["Y", 0.4299, 0.5795, 0.5769], ["Y", 0.5988, 0.3027, 0.0383], ["O", 0.0331, 0.6047, 0.1024], ["Y", 0.3585, 0.5199, 0.0259], ["O", 0.4777, 0.6739, 0.7511], ["O", 0.2829, 0.4414, 0.1984], ["Y", 0.0766, 0.7204, 0.9625], ["O", 0.9884, 0.0608, 0.623], ["O", 0.0437, 0.826, 0.3561], ["O", 0.0491, 0.5826, 0.3579], ["Y", 0.8543, 0.3442, 0.2221], ["Y", 0.3582, 0.2714, 0.1435], ["O", 0.2282, 0.1421, 0.1422], ["Y", 0.9482, 0.4607, 0.4666], ["Y", 0.8975, 0.494, 0.9827], ["Y", 0.802, 0.29, 0.8085], ["O", 0.7515, 0.2306, 0.6364], ["Y", 0.6527, 0.5518, 0.1536], ["O", 0.7963, 0.7697, 0.3639], ["Y", 0.5524, 0.0425, 0.9595], ["Y", 0.1472, 0.1877, 0.3314], ["O", 0.8468, 0.8605, 0.1542], ["Y", 0.1421, 0.9733, 0.5085], ["O", 0.6177, 0.8874, 0.0578], ["N", 0.5372, 0.1524, 0.1536], ["Y", 0.4668, 0.7788, 0.0643], ["O", 0.0406, 0.8345, 0.6041], ["O", 0.0012, 0.3652, 0.0884], ["N", 0.7505, 0.3934, 0.0593], ["O", 0.4102, 0.1809, 0.6858], ["Y", 0.9177, 0.6846, 0.2401], ["Y", 0.2175, 0.9754, 0.0081], ["O", 0.5327, 0.6118, 0.0043], ["O", 0.3421, 0.9039, 0.1438], ["N", 0.3118, 0.6998, 0.4094], ["Y", 0.0249, 0.9393, 0.7727], ["Y", 0.406, 0.8515, 0.4696], ["Y", 0.6866, 0.6512, 0.4415], ["O", 0.195, 0.1595, 0.52], ["O", 0.2367, 0.6153, 0.8965], ["O", 0.0321, 0.3397, 0.3229], ["Y", 0.8551, 0.6188, 0.7092], ["Y", 0.3536, 0.2744, 0.5196], ["O", 0.5921, 0.7186, 0.2418], ["N", 0.2961, 0.8966, 0.6258], ["O", 0.5291, 0.9655, 0.357], ["O", 0.0277, 0.0722, 0.0523], ["O", 0.7995, 0.6399, 0.0723], ["O", 0.0213, 0.5675, 0.6052], ["O", 0.1129, 0.8514, 0.1075], ["Y", 0.5933, 0.5389, 0.8313], ["O", 0.3898, 0.1365, 0.9339], ["Y", 0.2316, 0.7944, 0.2516], ["Y", 0.8786, 0.8718, 0.4929], ["O", 0.3446, 0.4479, 0.4689], ["Y", 0.3897, 0.0416, 0.2539], ["N", 0.7593, 0.2728, 0.3667], ["Y", 0.5954, 0.1436, 0.6808], ["O", 0.6503, 0.1928, 0.8741], ["O", 0.5448, 0.4474, 0.6635], ["O", 0.822, 0.5237, 0.2904], ["Y", 0.9847, 0.9661, 0.1964], ["O", 0.2511, 0.6247, 0.6508], ["O", 0.2657, 0.9564, 0.3627], ["Y", 0.305, 0.7576, 0.7778], ["O", 0.337, 0.2157, 0.3318], ["O", 0.9922, 0.5872, 0.8498], ["O", 0.7707, 0.015, 0.4075], ["N", 0.5626, 0.9817, 0.7606], ["Y", 0.7752, 0.7956, 0.9783], ["O", 0.5439, 0.2264, 0.4975], ["O", 0.7093, 0.6968, 0.8267], ["Y", 0.8779, 0.1663, 0.4865], ["O", 0.3404, 0.6652, 0.1495], ["O", 0.222, 0.3485, 0.7058], ["Y", 0.6761, 0.8775, 0.2554], ["O", 0.4803, 0.4041, 0.9107], ["O", 0.5426, 0.7348, 0.5361], ["O", 0.2502, 0.3469, 0.9852], ["Y", 0.3974, 0.5395, 0.311], ["O", 0.1662, 0.0915, 0.8299], ["O", 0.7834, 0.471, 0.8113], ["Y", 0.0911, 0.2186, 0.6809], ["O", 0.7823, 0.5219, 0.5509]]}, "run_times": ["r²SCAN and HSE06 on the channel's crystal in our DFT code (8 atoms): 8 s on 16 vCPUs (Intel Xeon).", "melt, quench and vibrations of the glass with PET-MAD, 6 runs (102 atoms): 1,821 to 2,378 s each on 4 vCPUs (AMD EPYC).", "r²SCAN relaxation of the glass in our DFT code, 6 runs (102 atoms): 200 to 579 s each on 16 vCPUs (AMD EPYC, Intel Xeon).", "levels of the glass in our DFT code, once with HSE06 and twice with dielectric-dependent PBE0, 6 runs (102 atoms): 327 to 630 s each on 16 vCPUs (AMD EPYC, Intel Xeon).", "melt and quench of the insulator on the channel with PET-MAD, 10 runs (272 atoms): 555 to 1,531 s each on 16 vCPUs (AMD EPYC, Intel Xeon).", "r²SCAN relaxation of the stack in our DFT code, 10 runs (368 atoms): 275 to 807 s each on 16 vCPUs (AMD EPYC, Intel Xeon)."]}